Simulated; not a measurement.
{"material": "amorphous Zn₇₈W₁₅In₇ oxide", "family": "amorphous oxide semiconductors", "design": {"base": "Zn", "second": "In", "second_percent": 7, "third": "W", "third_percent": 15, "fourth": null, "fourth_percent": 0}, "nominal_atomic_percent": {"In": 3.0, "O": 57.17, "W": 6.42, "Zn": 33.4}, "method": "One cell of this glass, which learned potentials quenched from the melt and DFT then relaxed. One cell's values scatter about the glass's. Springs kept the hot anions from pairing. So fast a quench leaves more disorder than a real glass has, and the composition may really crystallise or unmix. VASP then calculated the cells in r²SCAN+rVV10 at one k-point, without spin. A learned potential proposes how the ions follow a strain or a field, and directions in which it slides are pinned. That can leave one cell's modulus a fifth too high. The moduli are Voigt's averages, an upper bound. Neighbours are counted within 1.32 times the cation's usual distance to its three nearest anions, and their means are over the cations. The mean bond length averages each kind of bond's median. The formation energy is from the elements' crystals and molecules, with no correction. The electrons' responses are plain r²SCAN's. The spectrum is of independent electrons on a finer mesh, with the empty bands raised by HSE06's shift. Tauc's line is fitted where α is 30,000 to 200,000 per cm, and no gap is given where it ends well below the cells' lowest transitions. The index is at 633 nm, from ε∞ in a finite field, with that spectrum's dispersion.", "check_against_measurements": {"summary": "Against measurements on dense films and bulk glasses of oxides and oxynitrides, this method's mean error, and its root-mean-square error in a change, were: density 1% low and 5% (45 cases); Young's modulus 18% low and 21% (29 cases); index 1% high and 3% (34 cases); dielectric constant κ 3% low and 37% (76 cases); Tauc gap 13% low and 23% (31 cases, and 1 with no value). Over amorphous materials of all sorts, they were 1% high and 2% for 50 bond lengths, and 1% high and 13% for 53 coordination numbers. No formation energy or thermal conductivity was compared.", "properties": {"density": {"bar": "met", "least_change_taken_as_resolved": "12%"}, "Young's modulus": {"bar": "missed, with an error in a change of 21% (23% among films), against a bar of 11% and 64% for predicting no change", "least_change_taken_as_resolved": "26%"}, "refractive index": {"bar": "missed, with an error in a change of 4.1% among films, against a bar of 3.5% and 19% for predicting no change", "least_change_taken_as_resolved": "7%"}, "dielectric constant κ": {"bar": "missed, with an error in a change of 37% (45% among films), against a bar of 15% and 90% for predicting no change", "least_change_taken_as_resolved": "57%"}, "mean bond length": {"bar": "missed, with an error in a change of 2.7% among films, against a bar of 2% and 22% for predicting no change", "least_change_taken_as_resolved": "4%"}, "mean coordination number": {"bar": "missed, with an error in a change of 13% (15% among films), against a bar of 10% and 69% for predicting no change", "least_change_taken_as_resolved": "17%"}}}, "atoms_in_the_cell": {"In": 4, "O": 57, "W": 6, "Zn": 33}, "density_g_per_cm3": 6.043, "youngs_modulus_gpa": 78.049, "mean_coordination": 4.442, "mean_bond_length_angstrom": 1.984, "formation_energy_ev_per_atom": -1.747, "bulk_modulus_gpa": 76.92, "shear_modulus_gpa": 29.322, "failures": [], "structure_from_the_learned_potential": {"cubic_cell_side_angstrom": 10.86, "positions_angstrom": {"In": [[1.84, 8.226, 8.663], [1.538, 4.647, 9.602], [8.4, 0.527, 8.113], [9.702, 10.709, 4.909]], "O": [[6.837, 3.851, 1.949], [1.671, 2.669, 2.704], [1.239, 6.638, 9.949], [4.479, 2.709, 2.926], [10.306, 3.845, 3.336], [10.785, 4.22, 10.83], [6.701, 10.779, 9.401], [4.907, 6.006, 9.381], [5.332, 0.408, 3.887], [7.264, 7.729, 2.624], [6.977, 1.115, 6.642], [1.484, 3.095, 5.42], [5.063, 9.525, 6.602], [1.412, 9.257, 10.523], [9.355, 7.646, 9.916], [4.083, 1.756, 6.625], [8.931, 2.336, 0.673], [3.584, 0.74, 9.096], [8.992, 2.371, 8.822], [2.022, 9.835, 7.334], [9.139, 3.688, 6.148], [5.491, 9.064, 0.858], [8.047, 9.28, 7.365], [6.607, 7.988, 9.527], [2.565, 5.106, 3.37], [0.218, 4.678, 7.864], [8.759, 9.921, 0.991], [0.642, 0.889, 0.306], [6.069, 4.43, 7.317], [3.602, 7.032, 0.884], [3.181, 4.078, 8.448], [6.175, 6.291, 0.704], [0.402, 5.554, 4.901], [3.936, 8.496, 9.433], [10.052, 0.899, 6.564], [3.784, 0.677, 0.871], [10.776, 7.798, 7.405], [6.128, 3.098, 4.726], [9.945, 10.064, 8.888], [0.948, 7.857, 2.39], [0.32, 9.11, 4.906], [7.972, 1.785, 3.6], [3.021, 8.013, 4.428], [2.605, 6.862, 7.208], [8.737, 5.638, 1.57], [5.26, 5.699, 2.978], [10.246, 0.194, 2.986], [2.181, 10.393, 3.056], [5.853, 2.686, 9.583], [4.877, 6.328, 5.85], [3.213, 4.036, 0.4], [6.407, 1.126, 1.511], [8.33, 6.594, 7.533], [0.932, 1.944, 8.424], [8.134, 4.856, 9.628], [7.961, 9.761, 4.503], [7.64, 5.499, 4.126]], "W": [[1.592, 8.856, 3.708], [1.19, 4.013, 3.938], [9.174, 8.041, 8.165], [4.973, 7.613, 10.606], [6.35, 2.39, 2.838], [7.072, 6.013, 2.32]], "Zn": [[8.256, 9.321, 2.724], [1.712, 7.59, 0.652], [0.009, 2.822, 6.896], [7.662, 3.01, 10.219], [3.714, 10.76, 7.338], [7.264, 9.513, 10.765], [10.461, 10.018, 10.788], [9.634, 3.851, 1.56], [2.792, 2.245, 8.042], [0.933, 0.935, 2.206], [3.906, 8.027, 6.304], [7.865, 2.434, 5.512], [4.387, 1.926, 4.794], [0.557, 0.089, 7.813], [5.19, 0.943, 10.227], [3.885, 5.218, 1.717], [6.361, 10.48, 5.345], [10.528, 2.26, 10.116], [3.908, 6.194, 4.254], [4.141, 5.486, 7.487], [5.771, 2.508, 7.507], [6.144, 9.321, 8.157], [6.761, 5.784, 8.664], [2.369, 0.102, 10.463], [6.306, 4.992, 5.474], [9.094, 4.299, 8.032], [9.573, 5.81, 10.548], [4.61, 4.092, 9.893], [9.362, 5.027, 4.76], [4.908, 10.587, 2.128], [3.23, 2.412, 1.45], [8.809, 0.924, 1.887], [0.891, 6.067, 6.703]]}}, "structure_relaxed_by_dft": {"cubic_cell_side_angstrom": 10.837, "positions_angstrom": {"In": [[1.842, 8.2, 8.653], [1.538, 4.625, 9.583], [8.384, 0.536, 8.101], [9.675, 10.679, 4.922]], "O": [[6.832, 3.852, 1.934], [1.667, 2.642, 2.721], [1.214, 6.611, 9.93], [4.461, 2.747, 2.904], [10.276, 3.816, 3.346], [10.777, 4.208, 10.822], [6.708, 10.738, 9.38], [4.866, 5.993, 9.37], [5.325, 0.445, 3.851], [7.233, 7.725, 2.624], [6.964, 1.118, 6.631], [1.48, 3.095, 5.445], [5.055, 9.506, 6.566], [1.408, 9.232, 10.5], [9.325, 7.662, 9.905], [4.074, 1.76, 6.6], [8.913, 2.339, 0.672], [3.596, 0.744, 9.076], [8.969, 2.381, 8.794], [2.03, 9.811, 7.317], [9.111, 3.704, 6.135], [5.488, 9.037, 0.839], [8.052, 9.274, 7.319], [6.587, 7.943, 9.454], [2.557, 5.089, 3.357], [0.208, 4.672, 7.856], [8.745, 9.891, 0.983], [0.646, 0.886, 0.309], [6.082, 4.435, 7.327], [3.58, 6.995, 0.891], [3.172, 4.072, 8.419], [6.187, 6.306, 0.676], [0.411, 5.559, 4.878], [3.915, 8.48, 9.413], [10.048, 0.913, 6.556], [3.769, 0.652, 0.874], [10.775, 7.785, 7.393], [6.11, 3.104, 4.704], [9.918, 10.038, 8.863], [0.91, 7.836, 2.388], [0.309, 9.086, 4.924], [7.944, 1.779, 3.59], [3.02, 7.992, 4.411], [2.606, 6.841, 7.2], [8.735, 5.649, 1.573], [5.242, 5.691, 2.946], [10.207, 0.152, 2.989], [2.176, 10.369, 3.066], [5.841, 2.674, 9.575], [4.875, 6.314, 5.836], [3.178, 4.007, 0.379], [6.381, 1.136, 1.473], [8.334, 6.569, 7.513], [0.936, 1.946, 8.434], [8.122, 4.861, 9.63], [7.942, 9.731, 4.499], [7.619, 5.505, 4.121]], "W": [[1.573, 8.828, 3.711], [1.184, 3.995, 3.941], [9.164, 8.037, 8.138], [4.943, 7.575, 10.6], [6.326, 2.383, 2.822], [7.058, 6.003, 2.316]], "Zn": [[8.271, 9.29, 2.722], [1.678, 7.563, 0.659], [10.833, 2.828, 6.899], [7.641, 3.016, 10.203], [3.724, 10.741, 7.321], [7.296, 9.412, 10.701], [10.436, 9.988, 10.771], [9.618, 3.856, 1.564], [2.788, 2.24, 8.016], [0.919, 0.915, 2.213], [3.892, 8.013, 6.289], [7.844, 2.447, 5.502], [4.354, 1.953, 4.768], [0.571, 0.092, 7.811], [5.207, 0.917, 10.229], [3.847, 5.16, 1.724], [6.345, 10.476, 5.313], [10.495, 2.253, 10.101], [3.902, 6.176, 4.241], [4.142, 5.472, 7.47], [5.759, 2.506, 7.51], [6.139, 9.296, 8.115], [6.754, 5.824, 8.69], [2.372, 0.092, 10.43], [6.314, 4.989, 5.48], [9.047, 4.33, 8.005], [9.578, 5.82, 10.529], [4.599, 4.079, 9.867], [9.346, 5.053, 4.756], [4.914, 10.535, 2.11], [3.199, 2.382, 1.438], [8.793, 0.92, 1.875], [0.895, 6.045, 6.687]]}}, "run_times": ["melt and quench on the learned potential PET-MAD-S 1.6, 6 runs (100 to 102 atoms): 8,297 to 13,241 s each on 4 vCPUs (AMD EPYC).", "r²SCAN+rVV10 relaxation in VASP, 6 runs (100 to 102 atoms): 940 to 3,463 s each on 16 vCPUs (AMD EPYC, Intel Xeon).", "r²SCAN response to a field in VASP, 4 runs (100 to 102 atoms): 2,902 to 5,295 s each on 16 vCPUs (AMD EPYC).", "r²SCAN+rVV10 force constants in VASP, 4 runs (100 to 102 atoms): 1,391 to 2,257 s each on 16 vCPUs (AMD EPYC, Intel Xeon).", "r²SCAN+rVV10 elastic constants in VASP, 6 runs (100 to 102 atoms): 2,156 to 3,887 s each on 16 vCPUs (AMD EPYC, Intel Xeon).", "HSE06 levels in VASP, 4 runs (100 to 102 atoms): 295 to 433 s each on 16 vCPUs (AMD EPYC, Intel Xeon).", "r²SCAN optical spectrum in VASP, 4 runs (100 to 102 atoms): 1,368 to 2,425 s each on 16 vCPUs (AMD EPYC, Intel Xeon)."]}